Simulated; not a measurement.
{"formula": "Rb2KGaF6", "space_group": "Fm-3m", "property": "refractive index and optical absorption", "method": {"name": "r²SCAN by independent particles, moved to HSE06's gap, without excitons, local fields, phonons or spin–orbit coupling", "program": "dft", "known_error": "In our tests on 54 crystals with direct gaps over 1.2 eV, it missed the refractive index measured below the gap by 3% on average, while Abbe numbers were about a quarter too high, and absorption near the edge was often only half the measured."}, "notes": ["The onsets rest on HSE06's gap, which is too narrow in such halides, and leave out excitons, which lower a real edge and so take back part of that error. In our tests on five, that gap lay from 1.5 eV under the measured edge of absorption to 0.3 above it.", "The remaining notes are on the crystal's structure and ground state.", "The gap of a halide in r²SCAN is typically 25 to 35% too narrow, by our tests."], "structure": {"cell": {"a": 8.79}, "sites": [["Rb", "8c", 0.25, 0.25, 0.25], ["K", "4a", 0, 0, 0], ["Ga", "4b", 0.5, 0.5, 0.5], ["F", "24e", 0.2843, 0, 0]], "relaxed_in": "r²SCAN", "starting_structure": "a calculated one from the Materials Project"}, "values": {"refractive_index_at_long_wavelengths": 1.43, "electronic_permittivity": 2.04, "refractive_index_at_589_nm": 1.43, "abbe_number": 110, "onset_of_direct_absorption_at_1_per_μm_eV": 8.85, "onset_above_band_gap_eV": 0.39, "onset_of_direct_absorption_at_10_per_μm_eV": 9.32, "direct_absorption_at_589_nm_per_μm": 0, "efficiency_of_an_ideal_solar_cell_0.5_μm_thick_by_direct_absorption_percent": 0.0}, "ground_state": {"method": "r²SCAN", "program": "dft", "energy_above_hull_meV_per_atom": 0, "magnetic_order": "none"}, "notes_on_the_results": {"notes": ["Every transition is moved up by 1.34 eV, which makes the least direct gap 8.46 eV, as in HSE06. That is also its band gap.", "The transition across r²SCAN's least direct gap, at Γ, is forbidden or nearly so: its Kane energy 2|p|²/m is under 0.01 eV. The first transition at that point whose mean Kane energy is 1 eV or more lies 0.39 eV higher.", "Direct absorption that is under 1 per μm, but can still matter in a thick piece, begins at the least direct gap of 8.46 eV.", "Up to 15 eV, the mean ε₂, smoothed, has peaks of 1.2 at 11.0 eV and 2.2 at 12.6 eV."]}, "run_times": {"this_property": ["HSE06 single point with band energies (10 atoms, 3×3×3 k-mesh, bands at 3 k-points): 8 s on 16 vCPUs (AMD EPYC).", "r²SCAN single point with independent-particle optics, 2 runs (10 atoms, 5×5×5 k-mesh): 4 s (1 k-point for the optics, 26 empty bands) and 26 s (40 empty bands) on 4 vCPUs (AMD EPYC).", "Together these used 4.1 vCPU-minutes."]}}